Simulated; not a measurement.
{"formula": "LaTaNbRu2", "space_group": "I-4m2", "property": "relaxed structure and formation energy", "method": {"name": "r²SCAN", "program": "dft", "known_error": "On alloys and other crystals with few anions or none in our tests, it missed measured formation enthalpies by 0.05 eV per atom and volumes by 1.5% on average. Its competing phases and elements may have used any of our builds. Put on one zero, their energies agreed within 0.13 meV per atom in nine of ten, but about one magnetic run in fifty ended in another state."}, "notes": ["A learned potential took the relaxation's first steps, and DFT finished it. No distortion of lower symmetry was looked for, except any that an order of spins or orbitals brings, so the crystal may be unstable against one.", "The values with spin–orbit coupling rest on a further run, with no atom moved. All the others leave it out.", "The hull is built from a list of measured and predicted phases of these elements, in the same method. Most of those were relaxed by a learned potential and then loosely by DFT, which in a few left the potential's cell as it was.", "In our tests the cohesive energies of 22 transition metals missed by 0.4 eV per atom on average, and a compound carries its elements' errors in proportion.", "The states at the Fermi level are averaged over about 0.1 eV.", "Our list of phases has no other structure of this formula, so none was compared."], "values": {"formation_energy_eV_per_atom": -0.264, "energy_above_hull_meV_per_atom": 86, "cohesive_energy_eV_per_atom": 6.45, "band_gap_eV": 0.0, "states_at_fermi_level_per_eV_per_atom": 0.73, "unenhanced_sommerfeld_coefficient_mJ_per_K2_per_mol_of_atoms": 1.71, "density_g_per_cm3": 9.79, "volume_Å3_per_atom": 20.87, "magnetic_order": "none", "formation_energy_with_spin_orbit_eV_per_atom": -0.268, "band_gap_with_spin_orbit_eV": 0.0, "states_at_fermi_level_with_spin_orbit_per_eV_per_atom": 0.73, "dimensions_of_bonding": 3, "is_polar": false, "nearest_neighbours_Å": {"Nb–Ru": 2.58, "Ta–Ru": 2.58, "La–Ru": 3.39}, "neighbours": {"La": "8 Ru at 3.39 Å, 4 Ta at 3.48 Å and 4 Nb at 3.48 Å", "Ta": "4 Ru at 2.58 Å, 4 Nb at 3.11 Å and 4 La at 3.48 Å [distorted cuboctahedron]", "Nb": "4 Ru at 2.58 Å, 4 Ta at 3.11 Å and 4 La at 3.48 Å [distorted cuboctahedron]", "Ru": "2 Ta at 2.58 Å, 2 Nb at 2.58 Å, 1 Ru at 2.70 Å and 4 La at 3.39 Å"}, "lowest_mixture_of_other_formulas": [{"formula": "TaRu", "space_group": "P2/m", "share_of_atoms": 0.4, "formation_energy_eV_per_atom": -0.429, "structure_is_from": "our own calculations"}, {"formula": "La2Ru", "space_group": "Pnma", "share_of_atoms": 0.3, "formation_energy_eV_per_atom": -0.319, "structure_is_from": "OQMD"}, {"formula": "Nb2Ru", "space_group": "P-3m1", "share_of_atoms": 0.3, "formation_energy_eV_per_atom": -0.275, "structure_is_from": "OQMD"}], "energy_above_that_mixture_meV_per_atom": 86}, "structure": {"cell": {"a": 4.4, "c": 10.779}, "sites": [["La", "2a", 0, 0, 0], ["Ta", "2c", 0, 0.5, 0.25], ["Nb", "2d", 0, 0.5, 0.75], ["Ru", "4e", 0, 0, 0.3748]], "relaxed_in": "r²SCAN", "before_relaxation": {"source": "a calculated one from the Alexandria database", "space_group": "I-4m2", "cell": {"a": 4.415, "c": 10.835}, "sites": [["La", "2a", 0, 0, 0], ["Ta", "2c", 0, 0.5, 0.25], ["Nb", "2d", 0, 0.5, 0.75], ["Ru", "4e", 0, 0, 0.3765]]}}, "notes_on_the_results": {"notes": ["The formation energy is relative to double hcp La, bcc Ta, bcc Nb and hcp Ru.", "No lower state came from starting with parallel or opposed spins."]}, "run_times": {"relaxation_and_ground_state": ["The learned potential PET-MAD, first guess at the structure, which DFT may not use (5 atoms): 12 s on 4 vCPUs (AMD EPYC).", "r²SCAN single point, 8 runs: from 7 s (5 atoms, 288 k-points, light settings) to 36 s (10 atoms, 144 k-points, spin-polarised, light settings) on 4 vCPUs (Intel Xeon), summing to 2.6 min.", "r²SCAN single point (10 atoms, 144 k-points, spin-polarised, light settings): 10 s on 16 vCPUs (AMD EPYC).", "r²SCAN relaxation, 2 runs (5 atoms): 24 s (864 k-points, 4 steps) and 32 s (400 k-points, 5 steps) on 4 vCPUs (Intel Xeon).", "r²SCAN single point with band energies (5 atoms, 512 k-points, bands at 184 k-points): 23 s on 4 vCPUs (Intel Xeon).", "r²SCAN single point with density of states (5 atoms, 243 k-points, 1,944-point k-mesh for the density of states): 19 s on 4 vCPUs (Intel Xeon).", "r²SCAN+SOC single point with density of states (5 atoms, 243 k-points, 1,944-point k-mesh for the density of states): 14 s on 16 vCPUs (AMD EPYC).", "Together these used 24 vCPU-minutes."]}}